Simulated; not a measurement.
{"formula": "C10H15Br2N3Zn", "space_group": "P-1", "property": "spin–orbit splittings at the band edges", "method": {"name": "r²SCAN with spin–orbit coupling", "program": "dft", "known_error": "In our tests on 11 semiconductors with no atom heavier than tellurium, r²SCAN's split-off energies were typically 5% under the measured ones (in Carrier and Wei, arXiv:cond-mat/0403409), while its gaps are usually too narrow, and its spin splittings have had only one test against measurement (Sakano et al., arXiv:1205.3005)."}, "notes": ["The bands, and so the gap, were made self-consistent with spin–orbit coupling, with no atom moved.", "The crystal has an inversion, which with time reversal keeps every level twofold, so no band's spins are split.", "Coordinates of k are in the reciprocal axes of the conventional cell.", "The remaining notes are on the crystal's structure and ground state.", "In a crystal of molecules, the gap in r²SCAN+rVV10 was typically 35 to 45% narrower than by G₀W₀ in our tests."], "values": {"r²SCAN_gap_without_the_coupling_eV": 2.54, "r²SCAN_gap_with_the_coupling_eV": 2.52, "valence_top_at": "near k = (−0.08, 0.25, 0.33)", "conduction_bottom_at": "zone-boundary point k = (0, 0.5, 0)", "valence_spin_splitting_meV": 0, "valence_spin_splitting_coefficient_α_eV_Å": 0, "conduction_spin_splitting_meV": 0, "conduction_spin_splitting_coefficient_α_eV_Å": 0}, "structure": {"cell": {"a": 8.347, "b": 8.317, "c": 11.05, "alpha": 112.17, "beta": 95.7, "gamma": 107.7}, "sites": [["N", "2i", 0.1229, 0.1625, 0.3718], ["N", "2i", 0.2025, 0.0046, 0.7868], ["N", "2i", 0.2172, 0.313, 0.9843], ["H", "2i", 0.0689, 0.303, 0.2604], ["H", "2i", 0.0782, 0.4177, 0.4342], ["H", "2i", 0.0901, 0.1447, 0.454], ["H", "2i", 0.0998, 0.495, 0.077], ["H", "2i", 0.1904, 0.8316, 0.5897], ["H", "2i", 0.23, 0.7421, 0.7085], ["H", "2i", 0.3519, 0.3957, 0.4882], ["H", "2i", 0.3497, 0.2696, 0.3178], ["H", "2i", 0.3479, 0.6973, 0.275], ["H", "2i", 0.3557, 0.1139, 0.529], ["H", "2i", 0.374, 0.0079, 0.3616], ["H", "2i", 0.385, 0.6693, 0.9027], ["H", "2i", 0.3843, 0.3844, 0.7149], ["H", "2i", 0.4444, 0.0364, 0.8843], ["H", "2i", 0.4588, 0.782, 0.5193], ["Zn", "2i", 0.01, 0.1154, 0.8012], ["C", "2i", 0.0357, 0.2807, 0.3476], ["C", "2i", 0.1594, 0.8196, 0.6809], ["C", "2i", 0.2164, 0.4639, 0.0844], ["C", "2i", 0.3125, 0.2545, 0.4062], ["C", "2i", 0.3403, 0.0895, 0.8807], ["C", "2i", 0.357, 0.2658, 0.991], ["C", "2i", 0.3564, 0.5766, 0.196], ["C", "2i", 0.401, 0.1417, 0.4467], ["C", "2i", 0.5021, 0.5301, 0.2018], ["C", "2i", 0.5031, 0.3712, 0.0974], ["Br", "2i", 0.0248, 0.3121, 0.683], ["Br", "2i", 0.2104, 0.8929, 0.0731]], "relaxed_in": "r²SCAN+rVV10", "starting_structure": "a measured one from the Crystallography Open Database"}, "ground_state": {"method": "r²SCAN+rVV10", "program": "dft", "energy_above_hull_meV_per_atom": 160, "magnetic_order": "none"}, "notes_on_the_results": {"notes": ["Without the coupling, neither edge is a threefold level that lies clear of the other bands, so no split-off energy is given.", "The remaining notes are on the crystal's structure and ground state.", "Its volume ends 7% smaller than in the measured structure from which it began. The calculation leaves out thermal and zero-point expansion."]}, "run_times": {"this_property": ["r²SCAN single point, 2 runs (62 atoms): 16 s (18 k-points) and 36 s (75 k-points) on 16 vCPUs (Intel Xeon).", "r²SCAN single point with band energies, 3 runs (62 atoms, 18 k-points): from 41 s (bands at 78 k-points) to 44 s (bands at 45 k-points) on 16 vCPUs (Intel Xeon), summing to 2.1 min.", "r²SCAN+SOC single point with band energies (62 atoms, 18 k-points, with a search for the band edges over many further k-points): 15 s on 16 vCPUs (AMD EPYC).", "Together these used 52 vCPU-minutes."]}}